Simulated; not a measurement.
{"formula": "Ti5TaPt2", "space_group": "P-4m2", "property": "magnetic ground state among collinear orders", "method": {"name": "r²SCAN", "program": "dft", "known_error": "On metals with no moment on V to Ni or in an f shell in our tests, it told rightly whether a magnet has a net moment or is an antiferromagnet in 4 of 7, gave moments to 7 of 18 that have no magnetic order, and made weak magnets' moments several times too large. Its competing phases and elements may have used one too. Put on one zero, their energies agreed within 0.13 meV per atom in nine of ten, but about one magnetic run in fifty ended in another state."}, "notes": ["The moments are spins alone, and a site's is that within a sphere whose radius is about 0.4 of its atom's shortest bond.", "A label such as Ti2 counts that element's sites, in the structure's order.", "The values with spin–orbit coupling rest on a further run, with no atom moved and the spins started along c. All the others leave it out."], "caution": "Some of these results are doubtful; see the notes after them.", "structure": {"cell": {"a": 5.062, "c": 5.031}, "sites": [["Ti", "1a", 0, 0, 0], ["Ti", "4k", 0.2495, 0.5, 0.2464], ["Ta", "1d", 0, 0, 0.5], ["Pt", "2g", 0, 0.5, 0.7479]], "relaxed_in": "r²SCAN", "starting_structure": "a calculated one from the Open Quantum Materials Database"}, "values": {"magnetic_order": "antiferromagnetic", "kind_of_order_is_decided_in_this_method": true, "net_moment_μB_per_formula_unit": 0.0, "site_moments_μB": {"Ti2": [0.38, -0.38]}, "with_spin_orbit": {"sizes_of_spin_moments_μB": {"Ti": {"from": 0.0, "to": 0.38}}}, "without_it_on_the_same_k_points": {"sizes_of_spin_moments_μB": {"Ti": {"from": 0.0, "to": 0.39}}}, "list_of_orders": [{"order": "spins opposed in all of the Ti2–Ti2 pairs at 2.51 Å and all at 3.07 Å (0.3 μB on Ti)", "energy_meV_per_magnetic_atom": -6.7}, {"order": "spins opposed in all of the Ti2–Ti2 pairs at 2.51 Å and none at 3.07 Å (0.3 μB on Ti)", "energy_meV_per_magnetic_atom": -6.0}, {"order": "the ground state's order (spins opposed in none of the Ti2–Ti2 pairs at 2.51 Å and all at 3.07 Å)", "energy_meV_per_magnetic_atom": -2.1}, {"order": "no moments", "energy_meV_per_magnetic_atom": 0}]}, "ground_state": {"method": "r²SCAN", "program": "dft", "energy_above_hull_meV_per_atom": 0}, "notes_on_the_results": {"notes": ["By their coarse meshes of k-points, the list's energies can be several meV off.", "Spins are parallel out to 2.53 Å, and opposed in all of the Ti2–Ti2 pairs at 3.06 Å and in all at 3.12 Å. The spins form alternating (001) layers, 2.6 Å apart. DFT often gives a metal weak moments that the real one lacks, so this one's may not be real.", "No state is clearly lower than this one, of those found from 13 collinear starts. The list's distances and energies, per magnetic atom, are from rougher runs with fewer k-points, on the structure relaxed from parallel spins. With the two compared states relaxed and with the full k-points, this state lies 6.5 meV per magnetic atom below the state without moments. The atoms that count as magnetic here are 4/5 of the Ti."]}}